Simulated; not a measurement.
{"formula": "SrNiF6", "space_group": "R-3m", "property": "point defect", "of": {"defect": "Na on Sr's site"}, "method": {"name": "r²SCAN supercell at one k-point, searched from several starting structures in PBEsol, corrected for its size, and set against HSE06's band edges", "program": "VASP 6.6.1, with our DFT code for the band edges and the permittivity, and pydefect 0.10.1 for the correction", "known_error": "Twenty-four acceptors' levels were 0.26 eV from measured ones on average, and mostly too deep, and localised holes were up to 0.8 eV too deep; formation energies were 0.5 eV off for Schottky and Frenkel pairs, nearly all in halides, and a like calculation of neutral oxygen vacancies was 0.8 eV off."}, "notes": ["Charges from +1 to −1 were calculated, in a supercell of 72 atoms whose images lie 9.7 Å apart. There, at one mean-value k-point, away from Γ, VASP relaxed nine defect structures with PBEsol, and then, with r²SCAN, the best at each charge that the defect held. A relaxation stops, often at its first step in the second functional, once it is predicted to gain under 4 meV more in the first or 8 meV in the second, and that gain is counted. One that runs out of steps may have up to 50 meV left. The size correction (after Kumagai and Oba) uses a static permittivity of 7.5 to 10.2 by axis.", "Only the nearest neighbours are listed, so longer bonds may be left out. The host's Ni may turn high-spin beside a defect, which wasn't sought, so lower states may have been missed. In such a compound of Ni, HSE06's gap may be too wide as well as too narrow, and the levels' depths err with it. The edges' error also passes into the formation energies of charged states, and of those with a shallow or localised carrier.", "The remaining notes are on the crystal's structure and ground state.", "The gap of a halide in r²SCAN is typically 25 to 35% too narrow, by our tests."], "caution": "Some of these results are doubtful; see the notes after them.", "structure": {"cell": {"a": 7.106, "c": 6.625}, "sites": [["Sr", "3a", 0, 0, 0], ["Ni", "3b", 0, 0, 0.5], ["F", "18h", 0.115, 0.885, 0.6614]], "relaxed_in": "r²SCAN", "starting_structure": "a measured one from the Crystallography Open Database"}, "values": {"host_band_gap_eV": 3.94, "stable_charges": [0, -1], "further_charges_may_be_stable": true, "transition_levels": [{"charges": "0/-1", "above_valence_band_eV": 1.24, "below_conduction_band_eV": 2.69, "kind": "hole localised at the defect"}], "formation_energy_with_fermi_level_at_valence_band_top_eV": {"0": 2.36, "-1": 3.6}, "formation_energy_with_fermi_level_in_mid_gap_eV": 1.63, "growth_for_these_energies": {"favours_the_defect": "most", "chemical_potentials_from_elements_at_0_K_eV": {"Na": -5.22, "Sr": -10.82}, "in_equilibrium_with": ["F₂ gas at 1000 K and 1 bar", "solid NiF₂ from the Materials Project", "solid Na₂NiF₆ (structure by analogy)"]}, "unpaired_electrons": {"0": 1, "-1": 0}, "capture_of_a_carrier": {"charge_before": 0, "captures": "electron", "zero_phonon_line_eV": 2.69, "relaxation_energy_eV": 0.79, "mean_phonon_energy_meV": 44, "huang_rhys_factor": 17.9, "classical_barrier_to_nonradiative_capture_eV": 1.16, "emission_peak_if_radiative_eV": 1.91, "emission_width_at_300_K_eV": 0.53}}, "ground_state": {"method": "r²SCAN", "program": "our DFT code", "energy_above_hull_meV_per_atom": 0, "magnetic_order": "none"}, "notes_on_the_results": {"notes": ["Aligned by the mean electrostatic potential, HSE06's valence-band top lies 1.26 eV below r²SCAN's, and its conduction-band bottom 0.69 eV above r²SCAN's, whose gap is 1.98 eV with the supercell's settings. Unless it is said below, a deep level stays put while those edges move, so its depth changes by that edge's shift.", "At the level (0/−1) the hole is localised on and around one Ni (one with 6 F neighbours). Its energy is taken from the orbital that it empties, in the distorted cell with that orbital filled, since r²SCAN would spread it out, and moves with the valence-band top from r²SCAN to HSE06. It isn't known whether the defect can turn positive, since no starting structure put a second hole into the first one's distortion.", "At a charge of −1, it has 11 F at 2.45 to 2.86 Å, where Sr had 12 F at 2.65 to 2.69 Å (of which 1 F is now 3.00 Å away), and lies 0.3 Å off the site. At a charge of 0 the defect has the localised hole. 41% of its orbital is on one Ni, with 47% in all on two F nearby. The Ni's 6 bonds to F, of 1.78 Å, shorten by between 0.01 and 0.06 Å. Farther out, one Na at 3.31 Å moves most, by 0.48 Å.", "At a charge of 0 the defect can capture an electron from the conduction-band bottom, which frees 2.69 eV. The atoms then move, by 3.9 amu^½ Å in mass-weighted distance, and give 0.79 eV to phonons, so the emission peaks at 1.91 eV. Of that relaxation, 0.40 eV is the correction for the cell's size, mostly for the ions' polarisation beyond it. The motion and its forces are only those within the cell. By the forces that set off that motion, the phonons' mean energy is 44 meV, and so the Huang–Rhys factor is 18. That makes the band 0.44 eV wide at half its height in the cold, and 0.53 eV at 300 K. The two states' parabolas cross 1.2 eV up, which is the classical barrier to capture without light. Any error in HSE06's gap passes into these energies. Stiff modes rule the phonons' mean energy, so the Huang–Rhys factor is a lower bound. The electron is taken from its band's edge, though by this method it first traps itself in this crystal, by 1.05 eV, which would lower the zero-phonon line by as much. In our tests in GaN, this method's emission peaks were 0.15 to 0.9 eV too low.", "By this method a hole also traps itself in the perfect crystal, by 0.66 eV, so no more than the rest of its depth binds it to the defect.", "F₂ is taken as no richer than at 1000 K and 1 bar, and all else is at 0 K. With the Fermi level less than 0.33 eV below the conduction-band bottom its energy is below zero, so it would form until it had pushed the Fermi level back.", "The remaining notes are on the crystal's structure and ground state.", "An estimate puts this formula's other structure higher. It rests on a stored DFT result in our DFT code's r²SCAN."]}, "run_times": {"this_property": ["Our DFT code, r²SCAN single point (8 atoms, 100 k-points): 7 s on 4 vCPUs (AMD EPYC).", "Our DFT code, HSE06 single point with band energies (8 atoms, 5×5×5 k-mesh, bands at 3 k-points): 30 s on 16 vCPUs (AMD EPYC).", "Our DFT code, r²SCAN single point with band energies (8 atoms, 176 k-points, bands at 4 k-points): 6 s on 4 vCPUs (AMD EPYC).", "Our DFT code, r²SCAN DFPT Γ-point phonons, permittivity and Born charges with their ground state (8 atoms, 160 k-points, further k-points of its own for the field's response): 22 s on 16 vCPUs (AMD EPYC).", "pydefect, finite-size charge corrections, 18 runs: 3 to 5 s each on 4 vCPUs (AMD EPYC), summing to 59 s.", "Its runs, timed or not, include those on the perfect crystal, and any on an element, but not those behind its hull of competing phases."]}}